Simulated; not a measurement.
{"formula": "LaAl4", "space_group": "Imma", "property": "plasma frequency and Fermi velocity", "method": {"name": "r²SCAN", "program": "The DFT code and BoltzTraP2 26.3.1", "known_error": "In our tests on 28 metals, its plasma frequencies missed the measured ones by 13% in the median and were mostly too high, most of all in the magnets Fe and FeSn, at 1.7 and 2.6 times the measured."}, "notes": ["BoltzTraP2 interpolated the bands from 3112 irreducible k-points. The sums over the Fermi surface are at 300 K, without spin–orbit coupling. The plasma frequency is Drude's, unscreened. All electrons are taken to have one mean free path λ, which isn't calculated. Correlations that make electrons heavier are left out."], "structure": {"cell": {"a": 4.485, "b": 6.694, "c": 13.903}, "sites": [["La", "4e", 0, 0.25, 0.3831], ["Al", "4a", 0, 0, 0], ["Al", "4e", 0, 0.25, 0.615], ["Al", "8h", 0, 0.0517, 0.8027]], "relaxed_in": "r²SCAN", "starting_structure": "a guess, made by putting other elements into a structure that a learned potential had relaxed, and scaling its cell"}, "values": {"plasma_frequency_eV": 3.92, "rms_fermi_velocity_1e5_m_per_s": 6.15, "resistivity_times_mean_free_path_1e-16_ohm_m2": 21.6, "lowest_plasma_frequency_eV": 2.95, "highest_plasma_frequency_eV": 5.13, "resistivity_times_mean_free_path_along_best_axis_1e-16_ohm_m2": 13.9, "resistivity_times_mean_free_path_along_worst_axis_1e-16_ohm_m2": 32.6}, "ground_state": {"method": "r²SCAN", "program": "dft", "energy_above_hull_meV_per_atom": 43, "magnetic_order": "none"}, "notes_on_the_results": {"notes": ["The plasma frequency is 5.13 eV along a, 3.31 along c and 2.95 along b, with a root mean square of 3.92. On their own k-mesh, these sums have 0.32 states per eV and atom at the Fermi level.", "The resistivity times λ is 13.9 × 10⁻¹⁶ Ω m² along a, 27.6 along c and 32.6 along b, with a harmonic mean of 21.6.", "The remaining notes are on the crystal's structure and ground state.", "Another structure of this formula, one from the Materials Project in space group I4/mmm, lies 38 meV per atom below the crystal."]}, "run_times": {"this_property": ["r²SCAN single point with band energies, 10 runs (10 atoms, 240 k-points): from 8 s (bands at 171 k-points) to 28 s (bands at 1,173 k-points) on 16 vCPUs, summing to 3.1 min.", "BoltzTraP2, band interpolation and Boltzmann transport, 5 runs (10 atoms): from 5 s (5 bands, 77 irreducible k-points) to 60 s (6 bands, 3,112 irreducible k-points) on 4 vCPUs (AMD EPYC), summing to 88 s.", "Together these used 55 vCPU-minutes."]}}